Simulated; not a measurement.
{"formula": "K3GdCl6", "space_group": "P2_1/c", "property": "effective masses", "method": {"name": "r²SCAN+rVV10 without spin–orbit coupling or phonons, as the bare bands' conductivity masses, averaged over each edge's carriers at 300 K", "program": "The DFT code and BoltzTraP2 26.3.1"}, "notes": ["A carrier's mass is the harmonic mean over directions.", "The distance to the next band is the least at one k-point, among the states within 0.1 eV of the edge.", "A density-of-states mass is that of one band with both spins which would hold as many carriers.", "Spin–orbit coupling on its heavy atoms can change the masses markedly.", "The moments are held in their order, which a real crystal may have lost at 300 K. Another order, even of nearly the same energy, can halve or double a heavy mass.", "Values are capped at 50 mₑ. A heavier mass is only rough, and the interpolation's noise can make it far too light.", "Coordinates of k are in the reciprocal axes of the conventional cell.", "The remaining notes are on the crystal's structure and ground state.", "The gap of a halide in r²SCAN+rVV10 is typically 25 to 35% too narrow, by our tests.", "r²SCAN+rVV10 can choose the wrong magnetic order, or give one to a crystal that really has none."], "caution": "Some of these results are doubtful; see the notes after them.", "structure": {"cell": {"a": 7.268, "b": 7.93, "c": 12.537, "beta": 123.03}, "sites": [["K", "2a", 0, 0, 0], ["K", "4e", 0.2098, 0.084, 0.7435], ["Gd", "2d", 0.5, 0, 0.5], ["Cl", "4e", 0.1439, 0.1736, 0.4433], ["Cl", "4e", 0.2614, 0.716, 0.4233], ["Cl", "4e", 0.4032, 0.0587, 0.2655]], "relaxed_in": "r²SCAN+rVV10", "starting_structure": "a calculated one from the Open Quantum Materials Database"}, "values": {"electron_mass_mₑ": "over 50", "electron_masses_by_direction_mₑ": {"at 6° from a": "over 50", "across that direction": "over 50"}, "electron_density_of_states_mass_mₑ": 29, "effective_density_of_conduction_states_at_300_K_per_cm3": 4e+21, "conduction_bottom_at": "zone-boundary point k = (0.5, 0, 0)", "distance_to_the_next_conduction_band_of_its_spin_eV": 0.0, "distance_to_the_conduction_bottom_of_the_other_spin_eV": 1.21, "hole_mass_mₑ": 8.9, "hole_masses_by_direction_mₑ": {"normal to the ab plane": 4.4, "along b": 17, "along a": 18}, "hole_density_of_states_mass_mₑ": 4.5, "effective_density_of_valence_states_at_300_K_per_cm3": 2.4e+20, "valence_top_at": "Γ", "distance_to_the_next_valence_band_of_its_spin_eV": 0.0, "distance_to_the_valence_top_of_the_other_spin_eV": 0.07}, "ground_state": {"method": "r²SCAN+rVV10", "program": "dft", "energy_above_hull_meV_per_atom": 28, "magnetic_order": "ferromagnetic", "kind_of_order_is_decided_in_this_method": false}, "notes_on_the_results": {"notes": ["Electrons, whose edge lies at the zone-boundary point k = (0.5, 0, 0): 6500 mₑ at 6° from a and 17000 across that direction, with a harmonic mean of 11000. Their density-of-states mass, that of one band with both spins which would hold as many carriers as all their valleys do, is 29.2 mₑ. Two bands of one spin meet at the edge, to within 5 meV. The other spin's edge lies about 1.21 eV higher.", "HSE06 puts the conduction bottom at Γ, so the electrons' masses may differ from these.", "The conduction bottom is probably gadolinium's empty 4f level, as it chiefly was in 161 of the 162 similar crystals with such heavy electrons whose edges we analysed. The electrons' masses then depend strongly on where that level falls, and in one repeat a second code's was nearly three times as heavy.", "The remaining notes are on the crystal's structure and ground state.", "Another structure of this formula, one from the Materials Project in space group P2_1/c too but with its atoms arranged differently, lies 5 meV per atom below the crystal.", "The magnetic order is undecided, since the lowest states are too close to rank with confidence. The spins lie 7.3 Å or more apart and hardly couple, so they would be paramagnetic at all but the lowest temperatures.", "The gap depends on the order: in r²SCAN+rVV10 and on the same k-points, another state, with opposed spins and no net moment, has a gap that is 0.06 eV wider."], "on_the_method": {"known_error": "We have no test on magnets or on bands as narrow as its electrons' and holes', whose masses depend strongly on the functional, and whose real carriers often hop as small polarons."}}, "run_times": {"this_property": ["r²SCAN+rVV10 single point with band energies, 5 runs (20 atoms, 72 k-points, spin-polarised): from 39 s (bands at 33 k-points) to 5.4 min (bands at 320 k-points) on 16 vCPUs (Intel Xeon), summing to 11 min.", "BoltzTraP2, band interpolation and Boltzmann transport (20 atoms, 41 bands, 305 irreducible k-points): 11 s on 4 vCPUs (AMD EPYC).", "Together these used 2.8 vCPU-hours."]}}